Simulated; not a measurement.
{"formula": "NbCo3B2", "space_group": "P6/mmm", "property": "optical response and colour of a metal", "method": {"name": "r²SCAN", "program": "dft", "known_error": "In our tests on 21 metals, its reflectance near 633 nm missed the measured one by 4 percentage points in the median, but by 19 to 28 in copper, TiN and AuAl₂, and in an earlier test by 38 in VN."}, "notes": ["The spectrum is that of independent particles, without local fields or spin–orbit coupling. The free electrons' damping isn't calculated, but taken as 0.1 eV. The transitions between bands are smeared by 0.1 eV, and their lifetimes, which would smooth peaks and dips, are left out.", "A reflectance is a flat surface's at normal incidence, and the colour is that of its mirror reflection in daylight. They and ε are means over polarisations. The film is free-standing and has that mean ε, and the sunlight is AM1.5G. The sphere is far smaller than the wavelength, and a value for a range is a mean over photon energy.", "The lowest plasmon is taken as the first energy at which ε₁ rises through zero with an ε₂ under 2, or under 5 if that zero is sharp. The strongest peak of energy loss can lie far higher. Over 8 eV ε₁ often grazes zero, so the plasmon can be many eV wide, and another zero could have counted. Its energy hasn't been tested against measurement.", "The remaining notes are on the crystal's structure and ground state.", "r²SCAN puts the magnetic metals Cr, Fe and Co too low in energy beside many of their compounds, so one that has been made can seem unstable, most of all where that element is among its competing phases."], "structure": {"cell": {"a": 4.797, "c": 2.924}, "sites": [["Nb", "1a", 0, 0, 0], ["Co", "3g", 0.5, 0, 0.5], ["B", "2c", "1/3", "2/3", 0]], "relaxed_in": "r²SCAN", "starting_structure": "a calculated one from the Alexandria database"}, "values": {"unscreened_plasma_energy_of_free_electrons_eV": 4.87, "least_unscreened_plasma_energy_over_polarisations_eV": 3.05, "polarisation_of_plasmon_and_onset": "along c", "lowest_plasmon_eV": 16.93, "interband_onset_eV": null, "reflectance_percent": {"450 nm": 53, "550 nm": 59, "633 nm": 61, "650 nm": 61}, "permittivity_at_633_nm": {"ε1": -3.2, "ε2": 23}, "interband_ε2": {"0.5 eV": 59, "0.75 eV": 41, "1 eV": 31, "1.25 eV": 39, "1.5 eV": 39, "2 eV": 22, "3 eV": 15, "5 eV": 11}, "plasmonic_quality_−ε1/ε2_at_633_nm": 0.14, "colour_CIELAB": {"L*": 81, "a*": 0, "b*": 5, "C*": 5}, "sunlight_absorbed_by_an_opaque_piece_percent": 37, "daylight_through_a_10_nm_film_percent": 21, "width_of_hyperbolic_range_eV": 0.0, "absorption_of_a_small_sphere_in_water_um2_per_um3": {"400 to 700 nm": 13, "700 to 1350 nm": 3.2}, "mean_interband_ε2_from_800_to_2500_nm": 40}, "ground_state": {"method": "r²SCAN", "program": "dft", "energy_above_hull_meV_per_atom": 98, "magnetic_order": "none"}, "notes_on_the_results": {"notes": ["The free electrons' plasma energy is 4.87 eV (3.0 across c and 7.2 along c). The plasmon is given for light polarised along c, where the crystal conducts best. That polarisation's ε₁ first rises through zero at 2.81 eV, but with an ε₂ of 10 that is too damped to count as a plasmon. The lowest zero that is sharp, or has little loss, is the plasmon at 16.93 eV.", "Up to 8 eV, the mean ε₂ of the transitions between bands has local peaks of 42 at 1.4 eV, 12 at 4.9 eV and 9.8 at 6.0 eV. For light polarised along c, the ε₂ of the transitions between bands is already over 1 at 0.3 eV, the lowest energy that is looked at, so no onset is given. A clear window, in which it stays under 1 just above the plasmon, is looked for only where the plasmon lies under 5 eV.", "At 633 nm, by axis, ε is 4.6 + 24i across c and −19 + 20i along c. Depending on the polarisation, it reflects 54% across c and 74% along c, a contrast of 20 points.", "Between 0.5 and 5 eV, a small sphere of it in water absorbs with its most prominent peak at 3.84 eV, where its cross-section for each volume is 42 μm² per μm³ and ε is −1.9 + 7.6i for the polarisation that absorbs most. The sphere's plasmon needs ε₁ near −3.5 and a small ε₂.", "From 4.82 eV to 6.78 eV, ε₁ is negative for one polarisation and positive for another, and that is the widest of several such stretches. But to count as hyperbolic it has to be larger in size than ε₂ in both, and no such range is 0.05 eV wide. Within that stretch it comes nearest at 5.67 eV, where ε is 1.7 + 7.6i across c and −1.8 + 8.0i along c."]}, "run_times": {"this_property": ["r²SCAN single point with independent-particle optics (6 atoms, 1,215 k-points, 78 bands, k·p interpolation between the k-points): 89 s on 4 vCPUs (Intel Xeon)."]}}